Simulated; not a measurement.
{"formula": "YAlGeO5", "space_group": "Pbam", "property": "effective masses", "method": {"name": "r²SCAN without spin–orbit coupling or phonons, as the bare bands' conductivity masses, averaged over each edge's carriers at 300 K", "program": "The DFT code and BoltzTraP2 26.3.1", "known_error": "We have no test on bands as narrow as its holes', whose masses depend strongly on the functional, and whose real carriers often hop as small polarons, while in our tests the electrons' masses of 12 semiconductors were 8% off HSE06's."}, "notes": ["A carrier's mass is the harmonic mean over directions.", "The distance to the next band is the least at one k-point, among the states within 0.1 eV of the edge.", "The remaining notes are on the crystal's structure and ground state.", "The gap in r²SCAN is typically 20 to 30% too narrow, by our tests."], "values": {"electron_mass_mₑ": 0.52, "electron_masses_by_direction_mₑ": {"along c": 0.48, "along b": 0.53, "along a": 0.56}, "electron_density_of_states_mass_mₑ": 0.51, "effective_density_of_conduction_states_at_300_K_per_cm3": 9e+18, "conduction_bottom_at": "Γ", "distance_to_the_next_conduction_band_eV": 0.46, "hole_mass_mₑ": 6.1, "hole_masses_by_direction_mₑ": {"along b": 3.6, "along a": 6.3, "along c": 18}, "hole_density_of_states_mass_mₑ": 12, "effective_density_of_valence_states_at_300_K_per_cm3": 1e+21, "valence_top_at": "Γ", "distance_to_the_next_valence_band_eV": 0.0}, "structure": {"cell": {"a": 7.242, "b": 8.335, "c": 5.611}, "sites": [["Y", "4g", 0.1427, 0.3261, 0], ["Al", "4e", 0, 0, 0.2497], ["Ge", "4h", 0.1194, 0.6441, 0.5], ["O", "4f", 0, 0.5, 0.2861], ["O", "4g", 0.1614, 0.0534, 0], ["O", "4h", 0.1542, 0.0693, 0.5], ["O", "8i", 0.1058, 0.7875, 0.2545]], "relaxed_in": "r²SCAN", "starting_structure": "a calculated one from the Materials Project"}, "ground_state": {"method": "r²SCAN", "program": "dft", "energy_above_hull_meV_per_atom": 0, "magnetic_order": "none"}, "run_times": {"this_property": ["r²SCAN single point with band energies, 6 runs (32 atoms, 24 k-points): from 9 s (bands at 39 k-points) to 26 s (bands at 320 k-points) on 16 vCPUs (AMD EPYC), summing to 1.8 min.", "BoltzTraP2, band interpolation and Boltzmann transport (32 atoms, 9 bands, 546 irreducible k-points): 15 s on 4 vCPUs (AMD EPYC).", "Together these used 30 vCPU-minutes."]}}